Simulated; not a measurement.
{"what": "The passage of one Co atom through monolayer 1T-HfS₂ with one S vacancy in the upper face.", "series": ["Metals through monolayer 1T-HfS₂ with one S vacancy in the upper face (the metal changes)", "Co through openings in monolayer 1T-HfS₂ (the opening changes)", "Co through sheets with one chalcogen vacancy in the upper face (the sheet changes)"], "method": "Plane-wave PAW DFT in our DFT code, with a smooth cutoff about 510 eV, Gaussian smearing of 0.01 eV, a dipole correction and a search for lower electronic states at each minimum and top. Structures, and every value that names no other method, are from r²SCAN+rVV10 on Γ alone, at its own lattice constant. The values of HSE06+rVV10, rev-vdW-DF2, RPBE are single points at those structures, and not their own minima or saddles. HSE06's rVV10 has our DFT code's own fitted damping. RPBE has no dispersion. Each value under energies includes the change that r²SCAN+rVV10 gave on a Γ-centred 3×3 k-mesh. The periodic cell is neutral, with one guest, and the sheet free-standing, with no substrate, metal film or field. Energies are static, with no zero-point or thermal terms, and with collinear spin and no spin–orbit coupling.", "search": "The learned potential PET-MAD-S 1.6 proposed the structures: it dropped the atom on up to ten spots of each face (or of one, where they're alike) and put it at 16 random places in the sheet, all within 2.7 Å of the defect's middle, and relaxed 15 ways through, of which 1 had its minima relaxed in DFT. The minima and tops given here were then relaxed in r²SCAN+rVV10, with every atom free and the cell fixed, the tops by a climbing elastic band. The atom was also dropped into the widest channel in r²SCAN+rVV10 itself. The path is the lowest over all those hops, which may be joined through copies by symmetry. Hops that looked far lower than the highest weren't climbed. No path was tried on which the atom stays behind in place of one of the sheet's, so a lower route may exist.", "lab_check": "The barriers are unchecked, as we found no measured one for a metal's passage through a known opening. Against related measurements, mostly on supported sheets or bulk crystals, r²SCAN+rVV10 missed two of our marks. Taking a top under the free atom's energy plus 0.3 eV as passable, it gave 4 of 5 reported outcomes (3 of them inferred with DFT's help), but not the only one that was blocked, Au at bilayer silica. For K on graphene it gave a binding 46% (0.46 eV) stronger, and a height just over 7% lower, than those on graphite, against marks of 25% and 7%. It met our marks on 6 bond lengths in graphene's holes (1.2% off on average; 4 are EXAFS fits of N-doped carbon powders) and on adatoms' sites and magnetism (5 of 6 right, but not Co's site).", "known_errors": "The search can miss a lower path or minimum. A second one, with other random starts and twice the effort, moved 5 of 58 random cases' barriers by over 0.1 eV: one down by 0.4 eV (53%), and four up by 8 to 14%. Another learned potential led DFT to a barrier over 0.1 eV lower in 2 of 27 (by 4 to 5%), and to such a deeper minimum in 1 of 28 (by 7% of its binding). Cells about twice as large moved 10 barriers by 0.05 eV on average (1.5% of their mean, but 45% of the smallest), and their binding energies by up to 7%, though the cases that depend most on the k-mesh weren't among them. In 4 cases VASP, on the same structures, differed by up to 0.02 eV in the barrier (at most 8%) and up to 0.13 eV in the binding energy (29% of that one).", "definitions": "A minimum counts if the guest has pulled none of the sheet's atoms from its place and lies within 3.5 Å of the defect's axis, or else only where no other was found. A landing is the lowest such one that an atom dropped from that side relaxed into, which can lie within the sheet, or at which the proposed paths stopped at over 1.9 Å from the middle on that side, if the way from there has the same top. A barrier is the path's top over that landing, so it leaves out the energy to get away again afterwards. The binding energy is the free atom's and the empty sheet's, less that of the deepest minimum that counts, which needn't lie on the path. A height is over the sheet's middle plane, as that lies about the atom. The solid metal is hcp Co.", "empty_sheet": {"cell": "Hf16S31", "unstrained_lattice_constant_A": 3.633, "faces_are_alike": false, "widest_straight_channel_radius_to_the_nuclei_A": 2.03, "cell_moment_muB": {"r²SCAN+rVV10": 0.0, "HSE06+rVV10": 0.0, "rev-vdW-DF2": 0.0, "RPBE": 0.0}, "highest_filled_and_lowest_empty_level_from_the_upper_vacuum_eV": {"r²SCAN+rVV10": [-5.13, -4.97], "HSE06+rVV10": [-5.17, -4.81]}, "about": "This is the lowest form that was found from starts near the plain cut. One whose atoms have hopped to other sites could be lower.", "largest_move_as_the_opening_relaxed_A": 0.41}, "free_atom_moment_muB": {"r²SCAN+rVV10": 3.0, "HSE06+rVV10": 3.0, "rev-vdW-DF2": 3.0, "RPBE": 3.0}, "energies": {"barrier_from_above_eV": {"r²SCAN+rVV10": 1.43, "HSE06+rVV10": 1.81, "rev-vdW-DF2": 0.84, "RPBE": 1.3}, "barrier_from_below_eV": {"r²SCAN+rVV10": 2.01, "HSE06+rVV10": 1.72, "rev-vdW-DF2": 2.02, "RPBE": 2.2}, "binding_energy_eV": {"r²SCAN+rVV10": 4.38, "HSE06+rVV10": 3.22, "rev-vdW-DF2": 4.85, "RPBE": 3.97}, "top_over_the_free_atom_eV": {"r²SCAN+rVV10": -2.37, "HSE06+rVV10": -1.49, "rev-vdW-DF2": -2.83, "RPBE": -1.77}, "deepest_minimum_over_the_solid_metal_eV": {"r²SCAN+rVV10": 0.52}, "top_over_the_solid_metal_eV": {"r²SCAN+rVV10": 2.52}, "deepest_minimum_over_an_adatom_on_the_perfect_sheet_eV": {"r²SCAN+rVV10": -0.84, "HSE06+rVV10": -0.54, "rev-vdW-DF2": -0.87, "RPBE": -0.78}, "top_over_an_adatom_on_the_perfect_sheet_eV": {"r²SCAN+rVV10": 1.17, "HSE06+rVV10": 1.19, "rev-vdW-DF2": 1.15, "RPBE": 1.42}}, "rates": {"about": "log₁₀ of the passages a second of an atom at the upper landing, by Arrhenius's law with an assumed, and not calculated, attempt frequency of 10¹³ per second. It leaves out getting away on the far side, and the atom's leaving by easier ways.", "at_100_C": {"r²SCAN+rVV10": -6.3, "HSE06+rVV10": -11.4, "rev-vdW-DF2": 1.7, "RPBE": -4.6, "spread_in_decades": 13.1}, "at_400_C": {"r²SCAN+rVV10": 2.3, "HSE06+rVV10": -0.6, "rev-vdW-DF2": 6.7, "RPBE": 3.3, "spread_in_decades": 7.3}}, "landing_from_above": {"height_A": 1.79, "nearest_neighbours_A": {"S": [2.39, 2.39], "Hf": [2.68, 2.68]}, "guest_hirshfeld_moment_muB": 1.98, "guest_bader_charge_e": -0.05, "largest_move_of_a_sheet_atom_A": 0.36, "cell_moment_muB": {"r²SCAN+rVV10": 1.0, "HSE06+rVV10": 1.0, "rev-vdW-DF2": 1.0, "RPBE": 1.0}, "about_the_moments": "On the finer k-mesh r²SCAN+rVV10 gives the cell 2.78 μB, so these moments, and the splitting of any levels, come partly from the coarser one.", "highest_filled_and_lowest_empty_level_from_the_upper_vacuum_eV": {"r²SCAN+rVV10": [-4.97, -4.86], "HSE06+rVV10": [-5.0, -4.71]}}, "landing_from_below": {"height_A": -1.29, "nearest_neighbours_A": {"S": [2.15, 2.15, 2.15], "Hf": [2.6, 2.6, 2.6]}, "guest_hirshfeld_moment_muB": 0.29, "guest_bader_charge_e": -0.11, "largest_move_of_a_sheet_atom_A": 0.17, "cell_moment_muB": {"r²SCAN+rVV10": 1.0, "HSE06+rVV10": 1.0, "rev-vdW-DF2": 1.0, "RPBE": 1.0}, "about_the_moments": "On the finer k-mesh r²SCAN+rVV10 gives the cell 0.56 μB, so these moments, and the splitting of any levels, come partly from the coarser one.", "highest_filled_and_lowest_empty_level_from_the_upper_vacuum_eV": {"r²SCAN+rVV10": [-5.22, -5.08], "HSE06+rVV10": [-5.28, -4.94]}}, "top_of_the_path": {"height_A": 0.33, "nearest_neighbours_A": {"Hf": [2.37, 2.41, 2.42]}, "guest_hirshfeld_moment_muB": 1.09, "guest_bader_charge_e": -0.42, "largest_move_of_a_sheet_atom_A": 0.22, "cell_moment_muB": {"r²SCAN+rVV10": 1.0, "HSE06+rVV10": 3.0, "rev-vdW-DF2": 1.0, "RPBE": 1.0}, "highest_filled_and_lowest_empty_level_from_the_upper_vacuum_eV": {"r²SCAN+rVV10": [-5.62, -5.15], "HSE06+rVV10": [-5.24, -4.95]}, "energy_of_bending_the_sheet_alone_eV": 0.58}, "path": {"about": "From above to below, in r²SCAN+rVV10, without the finer mesh. Energies count from the landing from above, and the images' include the smearing's entropy.", "steps": [{"minimum_eV": 0.0, "height_A": 1.79, "nearest_neighbours_A": {"S": [2.39, 2.39], "Hf": [2.68, 2.68]}}, {"hop": "climbed", "top_eV": 0.29, "images_height_A": [1.79, 1.78, 1.56, 1.22, 1.05], "images_eV": [0.0, 0.03, 0.29, 0.15, 0.11], "images_cell_moment_muB": [1.0, 1.0, 1.0, 1.0, 1.0]}, {"minimum_eV": 0.11, "height_A": 1.05, "nearest_neighbours_A": {"S": [2.25, 2.25, 2.43], "Hf": [2.5, 2.5, 2.63]}}, {"hop": "climbed", "images_height_A": [1.05, 1.14, 1.66, 1.35, 0.33, -0.56, -1.29], "images_eV": [0.11, 0.34, 0.19, 0.46, 1.58, 0.33, -0.51], "images_cell_moment_muB": [1.0, 1.0, 1.0, 1.0, 1.0, 1.0, 1.0], "its_dips_relaxed": [{"minimum_eV": 0.0, "height_A": 1.79, "nearest_neighbours_A": {"S": [2.39, 2.39], "Hf": [2.68, 2.68]}}]}, {"minimum_eV": -0.51, "height_A": -1.29, "nearest_neighbours_A": {"S": [2.15, 2.15, 2.15], "Hf": [2.6, 2.6, 2.6]}}], "crosses_this_far_from_the_axis_A": 0.2}, "structures": {"about": "Cartesian positions in Å, from r²SCAN+rVV10, of the guest and of 24 of the sheet's atoms about its way.", "cell": [[14.533, 0.0, 0.0], [-7.267, 12.586, 0.0], [0.0, 0.0, 17.0]], "empty": ["Hf -2.09 1.21 -0.27", "S -1.76 -1.01 -1.39", "Hf -3.67 4.26 0.06", "S -1.82 3.06 1.38", "S -3.79 2.19 -1.58", "Hf 0.00 -2.41 -0.27", "S 1.74 -3.10 1.38", "S 0.00 -4.37 -1.58", "Hf 2.09 1.21 -0.27", "S 3.56 0.04 1.38", "S 1.76 -1.01 -1.39", "Hf 0.00 4.20 0.01", "S 1.82 3.06 1.38", "S 0.00 2.03 -1.39", "S -1.83 5.25 -1.41", "Hf 3.64 -2.10 0.01", "S 3.79 2.19 -1.58", "S 1.83 5.25 -1.41", "Hf -5.52 1.04 0.06", "S -3.56 0.04 1.38", "S -5.46 -1.04 -1.41", "Hf -3.64 -2.10 0.01", "S -1.74 -3.10 1.38", "S -3.63 -4.21 -1.41"], "landing_from_above": ["Co -1.20 -0.69 1.56", "Hf -1.85 1.06 -0.36", "S -1.90 -1.10 -1.71", "Hf -3.64 4.20 0.03", "S -1.79 2.99 1.33", "S -3.76 2.14 -1.53", "Hf 0.00 -2.13 -0.36", "S 1.70 -3.05 1.33", "S -0.02 -4.33 -1.53", "Hf 1.90 1.10 -0.09", "S 3.53 -0.01 1.46", "S 1.87 -1.00 -1.52", "Hf -0.01 4.20 0.01", "S 1.76 3.06 1.46", "S 0.07 2.12 -1.52", "S -1.82 5.24 -1.42", "Hf 3.63 -2.11 0.01", "S 3.68 2.13 -1.38", "S 1.86 5.23 -1.37", "Hf -5.44 1.06 0.04", "S -3.48 -0.02 1.37", "S -5.50 -1.02 -1.43", "Hf -3.64 -2.10 -0.13", "S -1.75 -3.00 1.37", "S -3.63 -4.25 -1.43"], "landing_from_below": ["Co 0.00 0.00 -1.38", "Hf -2.00 1.15 -0.19", "S -1.86 -1.07 -1.51", "Hf -3.64 4.24 0.05", "S -1.81 3.07 1.41", "S -3.73 2.16 -1.53", "Hf 0.00 -2.31 -0.19", "S 1.76 -3.10 1.41", "S 0.00 -4.31 -1.53", "Hf 2.00 1.15 -0.19", "S 3.57 0.03 1.41", "S 1.86 -1.07 -1.51", "Hf 0.00 4.16 -0.03", "S 1.81 3.07 1.41", "S 0.00 2.15 -1.51", "S -1.84 5.26 -1.40", "Hf 3.60 -2.08 -0.03", "S 3.73 2.16 -1.53", "S 1.84 5.26 -1.41", "Hf -5.49 1.04 0.05", "S -3.57 0.03 1.41", "S -5.48 -1.04 -1.40", "Hf -3.60 -2.08 -0.03", "S -1.76 -3.10 1.41", "S -3.64 -4.22 -1.41"], "top_of_the_path": ["Co -0.14 0.07 0.29", "Hf -2.16 1.25 -0.10", "S -1.76 -0.96 -1.34", "Hf -3.69 4.28 0.04", "S -1.87 3.17 1.46", "S -3.86 2.23 -1.52", "Hf 0.08 -2.28 -0.17", "S 1.83 -3.13 1.40", "S 0.00 -4.36 -1.51", "Hf 2.01 1.07 -0.19", "S 3.62 -0.02 1.39", "S 1.90 -1.10 -1.53", "Hf 0.01 4.15 0.05", "S 1.84 3.07 1.41", "S -0.06 2.02 -1.35", "S -1.82 5.22 -1.41", "Hf 3.67 -2.12 -0.05", "S 3.77 2.18 -1.52", "S 1.81 5.23 -1.40", "Hf -5.55 1.06 0.04", "S -3.68 0.04 1.46", "S -5.42 -1.03 -1.41", "Hf -3.58 -2.08 0.05", "S -1.75 -3.13 1.42", "S -3.62 -4.18 -1.40"]}, "run_times": ["relaxation with r²SCAN+rVV10 in our DFT code (3 atoms): 8 s on 8 vCPUs (AMD EPYC).", "starting structures, relaxed by the learned potential PET-MAD-S 1.6 (47 atoms): 39 s on 4 vCPUs (AMD EPYC).", "r²SCAN+rVV10 relaxations in our DFT code, with searches for lower electronic states, 24 runs (47 to 48 atoms): 51 to 1,221 s each on 16 vCPUs (AMD EPYC, Intel Xeon).", "a search for resting places and paths, by the learned potential PET-MAD-S 1.6 (48 atoms): 369 s on 8 vCPUs (AMD EPYC).", "r²SCAN+rVV10 climbing elastic band in our DFT code, with a search for lower electronic states at its top, 2 runs (48 atoms): 1,442 to 1,642 s each on 16 vCPUs (AMD EPYC).", "single points in our DFT code, with searches for lower electronic states, by r²SCAN+rVV10, rev-vdW-DF2, RPBE, 5 runs (1 to 48 atoms): 174 to 754 s each on 16 vCPUs (AMD EPYC).", "HSE06+rVV10 single point in our DFT code, started from r²SCAN+rVV10's, with searches for lower electronic states, 4 runs (1 to 48 atoms): 36 to 50 s each on one H200.", "single points in our DFT code, with searches for lower electronic states, by r²SCAN+rVV10 (47 atoms): 180 s on 16 vCPUs (AMD EPYC).", "HSE06+rVV10 single point in our DFT code, started from r²SCAN+rVV10's, with searches for lower electronic states (47 atoms): 1,312 s on 16 vCPUs (AMD EPYC).", "r²SCAN+rVV10 relaxation of the solid metal in our DFT code (2 atoms): 12 s on 8 vCPUs (AMD EPYC)."]}